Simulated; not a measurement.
{"formula": "KUO3I", "space_group": "P2_1/m", "property": "band gap", "method": {"name": "HSE06, without phonons or spin–orbit coupling, but for the values that name the coupling", "program": "dft", "known_error": "In our three tests on gaps that end in an empty f level, HSE06 without spin–orbit coupling lay 0 to 1.1 eV above the measured optical gap."}, "notes": ["The change that spin–orbit coupling makes to the gap is from HSE06 made self-consistent with it."], "values": {"band_gap_eV": 2.57, "gap_type": "direct", "valence_top_at": "Γ", "conduction_bottom_at": "Γ", "least_direct_gap_eV": 2.57, "band_gap_with_spin_orbit_eV": 2.0, "least_direct_gap_with_spin_orbit_eV": 2.0}, "structure": {"cell": {"a": 7.02, "b": 4.2, "c": 9.472, "beta": 99.76}, "sites": [["K", "2e", 0.1164, 0.25, 0.2043], ["U", "2e", 0.4056, 0.25, 0.844], ["O", "2e", 0.1608, 0.25, 0.8881], ["O", "2e", 0.5408, 0.25, 0.0789], ["O", "2e", 0.6438, 0.25, 0.7929], ["I", "2e", 0.741, 0.25, 0.4172]], "relaxed_in": "r²SCAN", "starting_structure": "a calculated one, made by putting other elements into a structure from the Materials Project or the Crystallography Open Database and relaxing it with the learned potential PET-OMat"}, "ground_state": {"method": "r²SCAN", "program": "dft", "energy_above_hull_meV_per_atom": 0, "band_gap_eV": 1.49, "band_gap_with_spin_orbit_eV": 1.04, "magnetic_order": "none"}, "run_times": {"this_property": ["HSE06 single point with band energies (12 atoms, 72 k-points, bands at 4 k-points): 4.3 min on 16 vCPUs (Intel Xeon).", "HSE06 single point (12 atoms, 18 k-points): 44 s on 16 vCPUs (Intel Xeon).", "HSE06+SOC single point (12 atoms, 18 k-points): 2.5 min on 16 vCPUs (AMD EPYC).", "Together these used 2.0 vCPU-hours."]}}